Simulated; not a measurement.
{"formula": "LaBiCu2O2Se2", "space_group": "P4mm", "property": "point defect", "of": {"defect": "interstitial H"}, "method": {"name": "r²SCAN supercell at one k-point, searched from several starting structures in PBEsol, corrected for its size, and set against HSE06's band edges", "program": "VASP 6.6.1, with our DFT code for the band edges and the permittivity, and pydefect 0.10.1 for the correction", "known_error": "Hydrogen's levels were 0.07 eV from measured ones on average in eight semiconductors; formation energies were 0.5 eV off for Schottky and Frenkel pairs, nearly all in halides, and a like calculation of neutral oxygen vacancies was 0.8 eV off."}, "notes": ["H₂ is taken as no richer than at 1000 K and 1 bar, and all else is at 0 K. Steam and hydrogen's other gaseous compounds are counted only as solids at 0 K, so in a crystal that hydrogen reduces easily the true formation energy is higher.", "Only its likeliest places were calculated, so a lower one may have been missed. Only the nearest neighbours are listed, so longer bonds may be left out.", "The remaining notes are on the crystal's structure and ground state.", "r²SCAN binds monovalent Cu in oxides too weakly against divalent Cu and the metal, by about 0.1 eV for each Cu atom in our test against measurement. So it makes Cu₂O unstable against CuO and Cu, though the real one is stable.", "The ground state's two gaps alone don't show whether spin–orbit coupling has inverted the bands.", "r²SCAN puts Cu's and Ag's filled d levels too high, so such a compound's gap is typically 0.6 to 1.1 eV too narrow, and can close.", "With spin–orbit coupling a gap in r²SCAN is usually too narrow, unless the bands are inverted, so it needn't be nearer the real one than the gap without."], "caution": "Some of these results are doubtful; see the notes after them.", "structure": {"cell": {"a": 3.994, "c": 8.902}, "sites": [["La", "1a", 0, 0, 0], ["Bi", "1b", 0.5, 0.5, 0.2795], ["Cu", "2c", 0.5, 0, 0.6483], ["O", "2c", 0.5, 0, 0.1498], ["Se", "1a", 0, 0, 0.4843], ["Se", "1b", 0.5, 0.5, 0.8223]], "relaxed_in": "r²SCAN", "starting_structure": "a calculated one from the Open Quantum Materials Database"}, "values": {"host_band_gap_eV": 1.01, "stable_charges": [1, 0], "transition_levels": [{"charges": "+1/0", "above_valence_band_eV": 1.01, "below_conduction_band_eV": 0.0, "kind": "shallow donor"}], "formation_energy_with_fermi_level_at_valence_band_top_eV": {"+1": 0.65, "0": 1.66, "-1": 3.08}, "formation_energy_with_fermi_level_in_mid_gap_eV": 1.16, "growth_for_these_energies": {"favours_the_defect": "most", "chemical_potentials_from_elements_at_0_K_eV": {"H": -0.71}, "in_equilibrium_with": ["H₂ gas at 1000 K and 1 bar"]}}, "ground_state": {"method": "r²SCAN", "program": "our DFT code", "energy_above_hull_meV_per_atom": 8, "magnetic_order": "none"}, "notes_on_the_results": {"notes": ["Charges from +1 to −1 were calculated, in a supercell of 64 atoms whose images lie 11.3 Å apart. There, at one mean-value k-point, away from Γ, VASP relaxed twelve defect structures with PBEsol, and then, with r²SCAN, the best at each charge that the defect held. A relaxation stops, often at its first step in the second functional, once it is predicted to gain under 4 meV more in the first or 8 meV in the second, and that gain is counted. One that runs out of steps may have up to 50 meV left. The size correction (after Kumagai and Oba) uses a static permittivity of 23 to 63 by axis, from our DFT code's perturbation theory with r²SCAN. That functional gives this crystal a direct gap of only 0.48 eV, so the permittivity is a rough one, from a coarse k-mesh that avoids the points of high symmetry.", "Aligned by the mean electrostatic potential, HSE06's valence-band top lies 0.57 eV below r²SCAN's, and its conduction-band bottom 0.03 eV above r²SCAN's, whose gap is 0.41 eV with the supercell's settings. These values leave out spin–orbit coupling, which narrows the ground state's gap by 0.22 eV. Unless it is said below, a deep level stays put while those edges move, so its depth changes by that edge's shift.", "The level (+1/0) is shallow: no deeper state of its electron was found by a search that began in PBEsol, and a hydrogen-like model with a calculated band mass of 0.2 free-electron masses binds it by under 0.01 eV. No negative state was found to be stable in the gap (though the crossing (+1/−1) lies only 0.21 eV inside the conduction band).", "At a charge of +1, it has 1 O at 0.97 Å.", "At a charge of −1 it or the atoms near it can rearrange, but the best such structure that was found misses being stable by 0.41 eV where it comes nearest: it has 2 Cu at 1.66 Å and 1 La at 2.38 Å."]}, "run_times": {"this_property": ["Our DFT code, r²SCAN single point, 2 runs (8 atoms): 7 s (64 k-points) and 7 s (294 k-points) on 4 vCPUs (AMD EPYC).", "Our DFT code, HSE06 single point with band energies (8 atoms, 147 k-points, bands at 1 k-point): 56 s on 16 vCPUs (AMD EPYC).", "Our DFT code, r²SCAN single point with band energies (8 atoms, 128 k-points, bands at 4 k-points): 9 s on 4 vCPUs (AMD EPYC).", "Our DFT code, r²SCAN DFPT permittivity and Born charges with their ground state (8 atoms, 64 k-points): 4.7 min on 4 vCPUs (AMD EPYC).", "Our DFT code, r²SCAN DFPT Γ-point phonons with their ground state (8 atoms, 64 k-points): 21 min on 4 vCPUs (AMD EPYC).", "pydefect, finite-size charge corrections, 12 runs: 2 to 3 s each on 4 vCPUs (AMD EPYC), summing to 25 s.", "Its runs, timed or not, include those on the perfect crystal, and any on an element, but not those behind its hull of competing phases."]}}